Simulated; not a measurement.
{"film": "amorphous In–Ga–Zn oxide (In:Ga:Zn = 5:1:3)", "defect": "one added H", "method": "Plane-wave PAW DFT in VASP 6.6.1, with the potentials In_d, Ga_d_GW, Zn, O and H, at 450 eV, in a periodic amorphous cell of about 72 metal atoms, made self-consistent at the one k-point (¼, ¼, ¼). Each run begins with a rough one in PBEsol, which in a charged cell gives a BRMIX warning, as it starts from neutral atoms. Every run is a single point at a structure that r²SCAN relaxed in our DFT code, in a cell that a learned potential had quenched. A defect's structure is a minimum from a search about one site. It needn't be the lowest there, nor its charge the stable one. The cell has one defect for about 100 O, and a uniform background cancels any charge. Its O are matched to the perfect film's by the least movement, which also names any vacant site, and a distance from the defect is from the nearest of that site and its H. The O K edge is the absorption of X-rays by one O's 1s electron, in the dipole approximation, as the mean of three polarisations. The cell is made self-consistent, without spin, with a whole 1s electron or half of one taken from that O and from the cell, in the meta-GGA r²SCAN or LAK. With that density held, the empty levels are found at four special k-points. A line's energy is its level, plus the cost in total energy of the whole hole in the same functional, plus one constant for each method, which puts crystalline ZnO's highest peak at 537.6 eV, the median of seven published spectra, which span 1.1 eV. Lines are Gaussians, 1 eV wide at half height, and there are no vibrations or excitations of a second electron. Everything is for 528 to 548 eV. The edge is where the cross-section first reaches 0.25 Mb, the mean energy is weighted by it, and a peak is a maximum that stands out by 3% of the highest. An initial-state shift is the depth of r²SCAN's 1s level with no hole, less the mean in the perfect cell. For that, the levels of the half of the atoms that lie furthest from the defect are aligned with the perfect cell's. The O is the hydroxyl's, or at a vacancy the one within 4 Å whose level the vacancy changes most, up or down. It's compared with the O at the same site of the perfect film. A film's spectrum would be the mean over all its O. The initial-state shifts aren't corrected for the charged defect's periodic images or background. In, Ga and Zn count as bonded to O within 2.65, 2.35 and 2.5 Å, and to H within 2.45, 2.2 and 2.25, and H to O within 1.3.", "film's_making": "The film is modelled by 6 cubic, periodic and stoichiometric cells of 168 atoms, with no surface and no hydrogen of their own. A learned potential cooled each from a melt, at 10 K/ps from 1,900 to 700 K, at no pressure. 2 more of this film's cells were dropped for beginning to crystallise. r²SCAN relaxed the cells to zero pressure, though a cube keeps a shear stress of about 1 GPa, and aged them: it put a vacancy (neutral, and +2) or a proton at each O, or a hydride beside each metal atom, relaxed, undid that and relaxed again, and kept any form that was over 0.04 eV lower with no O–O or metal–metal bond. A wider search can still find lower ones. A sputtered or ALD film isn't made so, and its structure may differ.", "known_errors": "At three sites in r²SCAN with a whole hole, a 3×3×3 mesh in place of the four k-points changed the cross-section by 1% on average, and moved the edge and peaks by at most 0.1 eV, though a faint peak can come or go. No larger cell was tried, and no second code has repeated a spectrum.", "lab_check": "Six measured peaks of crystalline β-Ga₂O₃, In₂O₃ and Mg(OH)₂ were compared with our nearest ones. On the scale that we had fixed beforehand, from the highest peaks of ZnO and MgO, r²SCAN's with a whole hole were 1.0 eV off on average, or 30% of the peaks' spacing, which misses our bar of 15%. That matched different peaks of MgO, so after seeing the spectra we set the scale here on ZnO alone. On it the miss is 0.5 eV (15%) with a whole hole in either functional, which is no fresh test. Half a hole does as well on the oxides, but gives no separate first peak in the hydroxide. The heights weren't checked, and we found no measured spectrum of a film like these or of a defect.", "series": "O K edges: added H atoms in amorphous In–Ga–Zn oxide (In:Ga:Zn = 5:1:3)", "cell": {"name": "cell 5, site 83", "atoms_with_no_defect": "In40 Ga8 Zn24 O96", "side_Å": 12.97, "film's_density_g/cm³": 6.31}, "charge": "+1", "hydrogen_is": "a hydroxyl", "atoms_within_4_Å_of_the_defect_or_described_below,_by_their_numbers_in_this_cell,_xyz_in_Å": "H 168: 0.00 0.00 0.00; O 122: -0.35 0.49 -0.80; O 83: 0.50 -0.72 1.44; Ga 47: -0.90 -1.85 1.20; Zn 69: 0.78 -1.35 -1.80; O 99: 2.22 -0.36 -0.93; In 30: 1.52 1.56 -1.10; In 17: -2.23 1.13 0.15; Zn 48: 0.38 0.93 2.38; O 137: -0.58 -2.50 -0.52; O 161: -2.38 -0.77 1.23; O 151: -1.02 2.14 1.63; In 10: 2.60 -0.91 1.09; O 127: 2.25 1.24 1.77; Zn 53: -1.96 -0.53 -2.88; O 74: -3.20 0.25 -1.49; O 158: 1.66 3.29 0.06; O 132: -0.34 -1.41 -3.42; O 139: -1.95 3.10 -0.91; Zn 65: -0.21 3.69 0.87; Zn 63: 1.03 -3.70 -0.29; O 113: 0.84 2.81 -2.54", "about_this_form": ["A wider search in r²SCAN has since found a lower form at this site and charge."], "O": "atom 122", "is": "a hydroxyl's O", "neighbours_(and_how_many_O_each_metal_has)": "In at 2.18 Å (5 O), In at 2.20 Å (6 O), Zn at 2.38 Å (5 O); H at 0.998 Å", "from_the_defect_Å": 1.0, "in_the_perfect_film": "Zn at 2.11 Å (5 O), In at 2.11 Å (5 O), Zn at 2.12 Å (5 O), In at 2.21 Å (6 O)", "moved_from_there_Å": 0.53, "initial-state_shift_in_r²SCAN_eV": 0.48, "of_which_the_change_from_the_perfect_film_eV": 0.8, "absorption_in_the_perfect_film": {"cross-section_in_Mb_at_every_0.5_eV_from_528_eV": {"r²SCAN, whole hole": "0.00 0.00 0.00 0.00 0.02 0.08 0.18 0.33 0.50 0.71 0.84 0.85 0.88 0.87 0.76 0.64 0.60 0.62 0.67 0.73 0.74 0.73 0.71 0.62 0.54 0.51 0.50 0.48 0.46 0.43 0.39 0.36 0.31 0.28 0.27 0.28 0.33 0.38 0.39 0.36 0.34", "r²SCAN, half a hole": "0.00 0.00 0.00 0.02 0.05 0.12 0.23 0.38 0.54 0.71 0.83 0.90 0.95 0.94 0.83 0.76 0.74 0.75 0.81 0.89 0.88 0.87 0.84 0.78 0.73 0.71 0.64 0.61 0.60 0.56 0.50 0.42 0.36 0.33 0.32 0.36 0.42 0.44 0.42 0.40 0.37", "LAK, whole hole": "0.00 0.00 0.00 0.01 0.03 0.10 0.21 0.35 0.52 0.70 0.78 0.84 0.93 0.87 0.70 0.61 0.60 0.62 0.66 0.70 0.70 0.68 0.66 0.57 0.51 0.50 0.49 0.47 0.44 0.43 0.40 0.36 0.30 0.27 0.27 0.28 0.32 0.38 0.38 0.35 0.34"}, "peaks_in_eV_(and_Mb)": {"r²SCAN, whole hole": "534.2 (0.88), 537.8 (0.74), 546.8 (0.39)", "r²SCAN, half a hole": "534.2 (0.96), 537.7 (0.90), 546.5 (0.44)", "LAK, whole hole": "534.1 (0.93), 537.7 (0.71), 546.8 (0.39)"}, "edge_eV": {"r²SCAN, whole hole": 531.23, "r²SCAN, half a hole": 531.07, "LAK, whole hole": 531.15}, "mean_energy_eV": {"r²SCAN, whole hole": 538.25, "r²SCAN, half a hole": 538.41, "LAK, whole hole": 538.21}}, "absorption_with_the_defect": {"cross-section_in_Mb_at_every_0.5_eV_from_528_eV": {"r²SCAN, whole hole": "0.00 0.00 0.00 0.00 0.00 0.00 0.00 0.01 0.04 0.10 0.21 0.36 0.52 0.73 0.88 0.90 0.88 0.90 0.97 1.04 1.08 1.11 1.08 0.98 0.95 0.86 0.66 0.58 0.54 0.46 0.38 0.37 0.38 0.34 0.31 0.29 0.28 0.28 0.28 0.30 0.31", "r²SCAN, half a hole": "0.00 0.00 0.00 0.00 0.00 0.00 0.01 0.03 0.07 0.14 0.24 0.34 0.46 0.66 0.88 0.90 0.72 0.62 0.64 0.72 0.83 1.06 1.26 1.21 1.20 1.25 1.21 1.05 0.86 0.66 0.56 0.56 0.51 0.42 0.39 0.38 0.36 0.35 0.35 0.37 0.37", "LAK, whole hole": "0.00 0.00 0.00 0.00 0.00 0.00 0.00 0.01 0.03 0.09 0.19 0.32 0.46 0.65 0.83 0.93 0.93 0.93 0.99 1.05 1.07 1.07 1.06 0.95 0.90 0.86 0.68 0.57 0.54 0.48 0.39 0.36 0.37 0.35 0.30 0.28 0.28 0.28 0.28 0.29 0.31"}, "peaks_in_eV_(and_Mb)": {"r²SCAN, whole hole": "538.6 (1.11)", "r²SCAN, half a hole": "535.3 (0.92), 539.1 (1.26), 540.6 (1.26)", "LAK, whole hole": "538.6 (1.08)"}, "edge_eV": {"r²SCAN, whole hole": 533.14, "r²SCAN, half a hole": 533.06, "LAK, whole hole": 533.22}, "mean_energy_eV": {"r²SCAN, whole hole": 539.15, "r²SCAN, half a hole": 539.77, "LAK, whole hole": 539.19}}, "change_from_the_perfect_film_eV": {"edge": {"r²SCAN, whole hole": 1.91, "r²SCAN, half a hole": 1.99, "LAK, whole hole": 2.07}, "mean energy": {"r²SCAN, whole hole": 0.9, "r²SCAN, half a hole": 1.36, "LAK, whole hole": 0.98}}, "run_times": ["r²SCAN ground state, with core levels and field gradients, in VASP, 2 runs (168 to 169 atoms): 848 to 865 s each on 16 vCPUs (AMD EPYC, Intel Xeon).", "r²SCAN single point with a core hole, and its absorption at that density, in VASP, 2 runs (168 to 169 atoms): 2,824 to 3,191 s each on 16 vCPUs (AMD EPYC, Intel Xeon).", "r²SCAN single point with half a core hole, and its absorption at that density, in VASP, 2 runs (168 to 169 atoms): 2,285 to 3,111 s each on 16 vCPUs (AMD EPYC).", "LAK single point with a core hole, and its absorption at that density, in VASP, 2 runs (168 to 169 atoms): 1,497 to 1,785 s each on 16 vCPUs (AMD EPYC).", "LAK ground state, with core levels and field gradients, in VASP, 2 runs (168 to 169 atoms): 760 to 864 s each on 16 vCPUs (AMD EPYC, Intel Xeon)."]}